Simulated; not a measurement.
{"material": "amorphous SiO₂/largely crystalline HfO₂ with an oxide layer of 50% Dy and 50% Ta", "family": "dipole layers between amorphous silica and largely crystalline hafnia", "design": {"dopant": "Ta", "codopant": "Dy", "share": 50}, "added_cations_1e14_per_cm2": {"Dy": 3.63, "Ta": 3.63}, "method": "Learned potentials made this structure. NEP89 quenched the two films, and PET-MAD relaxed them, and then, with every mass set to 25 u, melted the middle of the stack at 5000 K, held it at 3200 K for 4.5 ps, cooled it to 1400 K in 9 ps and then to 100 K, and relaxed it. r²SCAN in our DFT code at 500 eV (PAW, Γ point, dipole correction) then relaxed it for up to 12 steps, towards 0.12 eV/Å. Atoms tagged 0 stayed where the potentials put them, and those tagged 2 moved as one body. The undoped stacks' and crystalline oxides' values were calculated beforehand in our DFT code, with the same PAW files. A threshold shift is the vacuum step of a blank, which is the same stack with a layer of HfO₂, less this stack's. The learned potential is poor for open 4f shells, so it melted Y in place of Dy, and only the DFT relaxation tells the two apart. There Dy is trivalent, with its 4f electrons held in the core, so their levels are left out of the gap.", "check_against_measurements": "This method missed its check: for six elements, differences between mean shifts were 0.32 V off, where 0.25 was allowed and predicting no change gives 0.44. That supports a large change's direction, and not its size. The other quantities are unchecked. Measured with Dy alone, in other stacks: about −0.25 V from a 1 nm cap, of which an unknown share reached the interface (Van Elshocht et al., Journal of Vacuum Science and Technology B 27, 209, 2009).", "limits": "There is no silicon channel, gate metal or fixed charge, and the layer was put at the interface by hand. The potentials have no explicit long-range electrostatics. PET-MAD's energies favour large dipoles more than r²SCAN's do, so it probably exaggerates differences between layers. The slab's free faces can set its gap. The melt's height is fixed by an assumed volume for each oxide, which the added thickness mostly repeats.", "note": "This is one small glass. Its step scatters from glass to glass by 0.6 to 1.2 V, depending on the layer, so only the mean of many is a prediction. A state's shares are as our DFT code divides it among the atoms, and another division would give other shares.", "caution": "Some of these results are doubtful; see the notes after them.", "zero_of_the_shifts": "The blank only adds HfO₂ to HfO₂, which should shift nothing, yet its vacuum step lies 0.26 ± 0.05 V from that of the stack with no layer, for an unknown cause. So the zero of these shifts is unsure by about that much, and those from the blank were mostly more negative than the measured ones. This layer's mean shift is negative from the blank and positive from the stack with no layer, so the calculation doesn't show which way it moves a threshold.", "threshold_shift_of_all_cells_V": {"mean": -0.116, "standard_error": 0.074, "cells": 128, "mean_from_the_stack_with_no_layer": 0.149}, "r2SCAN": {"vacuum_step_hafnia_less_silica_eV": -0.276, "slab_gap_eV": 3.216, "highest_filled_state_shares": {"O": 0.96, "Si": 0.0, "Hf": 0.04, "Dy": 0.0, "Ta": 0.0}, "lowest_empty_state_shares": {"O": 0.34, "Si": 0.01, "Hf": 0.06, "Dy": 0.01, "Ta": 0.59}, "threshold_shift_V": -0.271, "largest_force_left_eV_per_angstrom": 0.1, "dopants": {"Dy": {"effective_coordination_number": 5.52, "oxygen_bond_angstrom": 2.273, "share_of_its_oxygens_on_Si": 0.5, "share_of_its_oxygens_on_Hf": 0.5}, "Ta": {"effective_coordination_number": 4.59, "oxygen_bond_angstrom": 1.919, "share_of_its_oxygens_on_Si": 0.22, "share_of_its_oxygens_on_Hf": 0.67}}, "Si_O_Si_bridges": 42, "oxygens_on_one_Si": 12, "O_O_bonds": 0}, "structure_from_the_learned_potentials": {"cell_angstrom": [10.5, 10.5, 29.0], "elements": "O O Si Si O O O O O Si O O O Si Si Si O O Si O Si O O Si O Si O Si O O O O O O O Si Si O Si O Si Si Si O O O Si Si O Si O O O O Si O O Si O O O O O O Si O O O O O Si O Hf O O O O Hf Hf Hf O O O O O Hf O Hf O Hf O O O O Hf Hf O O Hf O O O Hf Hf Hf O O O O Hf O O Hf O O Hf Hf O O O O O O O O Hf O Hf O O O O Hf O O O Hf Hf O Hf O O Hf O O O Dy O O O Dy Ta O O O O O O O Dy O Ta Ta O O Ta Dy O", "tags": "010111000101001111101011001110110110000000100001010000011011101101010011221212221111212121112222121211121222112221121122122111121112122122211212111111111111111111111111", "positions_angstrom": [[4.548, 9.423, 6.071], [9.907, 3.588, 9.046], [1.286, 8.733, 8.68], [0.301, 2.342, 9.606], [6.148, 1.16, 12.383], [4.144, 0.342, 10.423], [8.358, 1.677, 8.241], [8.595, 7.397, 7.534], [8.01, 4.345, 7.346], [4.491, 6.566, 10.061], [7.079, 8.586, 5.581], [9.822, 1.679, 10.741], [4.397, 6.359, 8.458], [4.321, 5.8, 6.961], [6.152, 7.946, 11.869], [4.87, 0.218, 11.892], [8.986, 8.753, 9.607], [8.774, 5.877, 12.671], [9.77, 6.097, 11.488], [0.946, 1.65, 8.223], [9.384, 7.337, 8.933], [2.76, 8.645, 7.992], [6.01, 1.6, 9.446], [4.348, 4.051, 11.613], [8.089, 6.135, 5.355], [7.242, 4.876, 6.002], [7.706, 8.341, 11.927], [4.404, 1.719, 9.543], [5.202, 9.192, 12.25], [6.336, 0.711, 5.099], [5.785, 7.528, 10.358], [3.229, 7.013, 10.936], [6.229, 2.314, 7.138], [5.944, 6.816, 13.029], [2.845, 4.411, 12.245], [0.662, 1.818, 6.612], [0.393, 9.435, 6.005], [3.767, 2.085, 8.073], [6.037, 2.273, 5.541], [2.039, 2.406, 6.036], [8.977, 3.139, 7.81], [6.831, 1.205, 8.139], [0.704, 9.01, 11.621], [0.237, 0.528, 5.706], [6.647, 10.227, 7.518], [4.456, 2.57, 5.4], [3.451, 2.866, 6.655], [8.521, 9.356, 10.995], [1.895, 8.942, 5.563], [1.363, 3.743, 11.857], [9.952, 2.892, 6.527], [6.951, 3.549, 5.029], [3.434, 4.455, 6.938], [9.718, 8.455, 5.412], [8.378, 7.651, 5.947], [4.085, 2.816, 10.653], [1.536, 2.873, 10.502], [3.227, 8.516, 6.418], [7.666, 0.17, 10.728], [0.537, 5.076, 11.513], [3.815, 0.717, 13.066], [3.613, 6.975, 6.091], [5.277, 3.75, 12.883], [5.013, 5.158, 10.696], [6.135, 9.835, 6.02], [9.038, 6.192, 10.027], [0.512, 7.299, 8.856], [0.256, 7.435, 11.725], [0.296, 9.447, 7.618], [5.799, 5.492, 6.395], [5.3, 7.021, 14.583], [1.319, 9.41, 10.166], [1.376, 0.119, 22.441], [5.211, 8.873, 21.962], [0.677, 7.237, 20.248], [0.008, 0.123, 23.914], [5.588, 0.44, 15.405], [9.213, 1.869, 23.542], [1.376, 7.119, 22.44], [9.213, 8.867, 23.544], [6.323, 7.894, 15.458], [3.721, 2.821, 15.195], [1.201, 10.379, 20.262], [6.483, 7.153, 20.377], [5.256, 7.122, 23.92], [9.102, 4.498, 17.12], [8.068, 0.119, 23.97], [0.073, 5.409, 19.868], [2.488, 1.869, 22.158], [6.75, 5.29, 19.576], [1.154, 3.684, 20.289], [8.986, 4.173, 15.134], [0.009, 7.122, 23.915], [8.068, 3.62, 23.968], [3.96, 8.868, 23.545], [6.625, 7.119, 22.446], [9.226, 0.602, 19.74], [10.461, 5.375, 21.957], [4.932, 0.316, 17.41], [7.736, 1.869, 22.158], [8.721, 5.553, 19.306], [6.655, 0.227, 20.228], [10.341, 2.523, 14.831], [1.376, 3.619, 22.441], [2.155, 9.66, 18.398], [8.067, 7.118, 23.971], [5.256, 0.121, 23.919], [7.737, 5.37, 22.157], [2.505, 7.673, 17.558], [0.419, 1.82, 19.753], [7.739, 8.868, 22.158], [5.257, 3.621, 23.92], [3.96, 5.369, 23.546], [5.474, 5.488, 15.083], [5.446, 5.661, 18.256], [3.961, 1.868, 23.547], [5.085, 2.086, 14.062], [0.286, 9.101, 18.132], [10.462, 8.874, 21.958], [5.21, 5.374, 21.963], [9.504, 2.999, 18.859], [0.008, 3.62, 23.913], [2.816, 3.62, 23.968], [3.842, 7.711, 14.349], [6.913, 1.098, 17.554], [7.715, 1.969, 19.24], [3.128, 10.258, 16.673], [6.625, 0.118, 22.447], [4.096, 9.838, 19.158], [4.276, 2.16, 17.671], [0.35, 5.638, 17.811], [2.816, 0.119, 23.969], [9.881, 9.087, 19.82], [10.461, 1.874, 21.956], [2.489, 8.87, 22.154], [8.15, 8.552, 18.811], [9.212, 5.369, 23.543], [6.624, 3.62, 22.446], [5.21, 1.874, 21.962], [2.37, 2.455, 16.679], [6.753, 3.407, 20.314], [2.815, 7.119, 23.968], [5.89, 8.983, 19.785], [2.488, 5.37, 22.156], [7.835, 3.293, 11.971], [8.704, 1.282, 13.821], [5.245, 4.119, 16.825], [9.104, 1.802, 16.375], [0.679, 3.001, 13.082], [2.996, 4.581, 17.094], [2.306, 6.767, 12.902], [1.91, 6.087, 16.806], [8.249, 9.653, 15.968], [1.566, 6.295, 15.015], [9.821, 9.82, 11.893], [8.32, 6.452, 16.768], [5.933, 8.925, 17.741], [1.742, 9.055, 12.85], [7.315, 3.793, 17.804], [2.77, 9.998, 14.532], [1.423, 1.258, 15.209], [8.296, 1.576, 11.933], [7.628, 0.984, 15.695], [0.649, 3.516, 16.387], [6.716, 2.716, 15.059], [7.572, 8.166, 16.934], [7.328, 4.722, 13.675], [1.613, 1.3, 18.211]]}, "structure_after_r2SCAN": {"cell_angstrom": [10.5, 10.5, 29.0], "elements": "O O Si Si O O O O O Si O O O Si Si Si O O Si O Si O O Si O Si O Si O O O O O O O Si Si O Si O Si Si Si O O O Si Si O Si O O O O Si O O Si O O O O O O Si O O O O O Si O Hf O O O O Hf Hf Hf O O O O O Hf O Hf O Hf O O O O Hf Hf O O Hf O O O Hf Hf Hf O O O O Hf O O Hf O O Hf Hf O O O O O O O O Hf O Hf O O O O Hf O O O Hf Hf O Hf O O Hf O O O Dy O O O Dy Ta O O O O O O O Dy O Ta Ta O O Ta Dy O", "tags": "010111000101001111101011001110110110000000100001010000011011101101010011221212221111212121112222121211121222112221121122122111121112122122211212111111111111111111111111", "positions_angstrom": [[4.548, 9.423, 6.071], [9.91, 3.6, 9.033], [1.286, 8.733, 8.68], [0.305, 2.356, 9.594], [6.146, 1.141, 12.296], [4.16, 0.317, 10.347], [8.358, 1.677, 8.241], [8.595, 7.397, 7.534], [8.01, 4.345, 7.346], [4.503, 6.574, 10.046], [7.079, 8.586, 5.581], [9.834, 1.68, 10.714], [4.397, 6.359, 8.458], [4.321, 5.8, 6.961], [6.159, 7.944, 11.818], [4.864, 0.195, 11.825], [8.996, 8.741, 9.592], [8.772, 5.88, 12.641], [9.764, 6.112, 11.464], [0.946, 1.65, 8.223], [9.386, 7.324, 8.927], [2.76, 8.645, 7.992], [6.02, 1.653, 9.437], [4.351, 4.053, 11.585], [8.089, 6.135, 5.355], [7.242, 4.876, 6.002], [7.701, 8.374, 11.902], [4.41, 1.726, 9.53], [5.191, 9.175, 12.199], [6.336, 0.711, 5.099], [5.812, 7.52, 10.307], [3.239, 7.046, 10.89], [6.229, 2.314, 7.138], [5.935, 6.79, 12.939], [2.857, 4.44, 12.211], [0.662, 1.818, 6.612], [0.393, 9.435, 6.005], [3.767, 2.085, 8.073], [6.037, 2.273, 5.541], [2.039, 2.406, 6.036], [8.977, 3.139, 7.81], [6.831, 1.205, 8.139], [0.67, 9.037, 11.594], [0.237, 0.528, 5.706], [6.647, 10.227, 7.518], [4.456, 2.57, 5.4], [3.451, 2.866, 6.655], [8.511, 9.375, 10.954], [1.895, 8.942, 5.563], [1.376, 3.788, 11.815], [9.952, 2.892, 6.527], [6.951, 3.549, 5.029], [3.434, 4.455, 6.938], [9.718, 8.455, 5.412], [8.378, 7.651, 5.947], [4.067, 2.793, 10.658], [1.54, 2.925, 10.459], [3.227, 8.516, 6.418], [7.67, 0.179, 10.626], [0.576, 5.143, 11.492], [3.804, 0.713, 12.975], [3.613, 6.975, 6.091], [5.295, 3.742, 12.83], [5.004, 5.152, 10.654], [6.135, 9.835, 6.02], [9.032, 6.171, 10.002], [0.512, 7.299, 8.856], [0.21, 7.472, 11.683], [0.296, 9.447, 7.618], [5.799, 5.492, 6.395], [5.286, 7.007, 14.488], [1.305, 9.434, 10.148], [1.361, 0.146, 22.272], [5.196, 8.901, 21.793], [0.697, 7.272, 20.081], [-0.008, 0.15, 23.745], [5.597, 0.431, 15.293], [9.198, 1.896, 23.373], [1.36, 7.146, 22.271], [9.198, 8.895, 23.375], [6.319, 7.908, 15.317], [3.704, 2.796, 15.061], [1.197, 10.399, 20.105], [6.489, 7.171, 20.213], [5.241, 7.149, 23.751], [9.101, 4.521, 17.023], [8.052, 0.146, 23.801], [0.084, 5.445, 19.718], [2.473, 1.896, 21.989], [6.748, 5.316, 19.425], [1.153, 3.713, 20.121], [8.976, 4.169, 15.034], [-0.007, 7.149, 23.746], [8.052, 3.647, 23.8], [3.945, 8.895, 23.376], [6.609, 7.147, 22.277], [9.232, 0.623, 19.582], [10.445, 5.402, 21.788], [4.933, 0.334, 17.31], [7.721, 1.897, 21.989], [8.732, 5.569, 19.155], [6.642, 0.259, 20.048], [10.33, 2.54, 14.754], [1.36, 3.647, 22.272], [2.145, 9.701, 18.278], [8.052, 7.146, 23.802], [5.241, 0.148, 23.75], [7.721, 5.398, 21.988], [2.503, 7.703, 17.389], [0.41, 1.86, 19.61], [7.723, 8.896, 21.989], [5.241, 3.648, 23.751], [3.945, 5.396, 23.377], [5.473, 5.481, 14.992], [5.447, 5.698, 18.105], [3.946, 1.895, 23.378], [5.1, 2.062, 13.991], [0.282, 9.135, 17.969], [10.446, 8.901, 21.789], [5.195, 5.401, 21.794], [9.496, 3.03, 18.726], [-0.008, 3.648, 23.744], [2.8, 3.647, 23.8], [3.816, 7.659, 14.261], [6.912, 1.119, 17.432], [7.707, 1.986, 19.119], [3.13, 10.321, 16.566], [6.61, 0.146, 22.278], [4.094, 9.849, 19.015], [4.286, 2.186, 17.547], [0.366, 5.666, 17.668], [2.8, 0.146, 23.8], [9.874, 9.118, 19.654], [10.445, 1.901, 21.787], [2.474, 8.897, 21.985], [8.142, 8.578, 18.664], [9.197, 5.396, 23.374], [6.609, 3.647, 22.277], [5.194, 1.902, 21.793], [2.377, 2.478, 16.565], [6.748, 3.435, 20.159], [2.8, 7.146, 23.799], [5.897, 8.992, 19.64], [2.473, 5.397, 21.987], [7.818, 3.309, 11.889], [8.691, 1.298, 13.728], [5.251, 4.115, 16.72], [9.124, 1.79, 16.29], [0.672, 3.032, 13.01], [3.004, 4.598, 16.937], [2.264, 6.778, 12.83], [1.913, 6.111, 16.66], [8.274, 9.661, 15.824], [1.492, 6.296, 14.887], [9.796, 9.853, 11.864], [8.313, 6.468, 16.631], [5.934, 8.946, 17.591], [1.716, 9.057, 12.808], [7.314, 3.821, 17.675], [2.734, 10.041, 14.458], [1.406, 1.266, 15.096], [8.262, 1.592, 11.864], [7.64, 0.987, 15.606], [0.649, 3.53, 16.28], [6.718, 2.724, 14.983], [7.572, 8.184, 16.787], [7.314, 4.721, 13.634], [1.613, 1.327, 18.079]]}, "notes_on_the_results": {"known_limit": "Where our DFT code holds a lanthanide's 4f shell in the core, it uses pslibrary's PAW files with an added f projector. That projector was set by agreement with VASP, so a repeat in VASP isn't wholly independent. "}, "run_times": ["melt and quench of 2 cells with the learned potential PET-MAD, 64 runs (168 atoms): 2,017 to 6,355 s each on 4 vCPUs (AMD EPYC, Intel Xeon).", "r²SCAN relaxation in our DFT code, 128 runs (168 atoms): 111 to 1,017 s each on 16 vCPUs (AMD EPYC, Intel Xeon).", "HSE06 single point in our DFT code, 4 runs (168 atoms): 610 to 1,222 s each on 16 vCPUs (AMD EPYC, Intel Xeon)."]}